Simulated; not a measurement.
{"formula": "Cs4Mn2PdF12", "space_group": "I4_1/amd", "property": "Bader charges", "method": {"name": "r²SCAN+U (U = 1.7 eV on Mn), with Bader's analysis of the density", "program": "our DFT code", "known_error": "In our tests on over 100 crystals, our DFT code's and VASP's mean charges of an element differed by 0.01 e in the median, and by about 0.3 e at most, in perchlorates, where our DFT code's match a calculation with all the electrons."}, "notes": ["A Bader charge is not an oxidation state: in a salt it's usually smaller, and in an alloy it also counts how the atoms share the space.", "Our own script averages the atoms' charges, and gives any maximum of the density on a bond between two like atoms of a non-metal or metalloid to those atoms.", "The remaining notes are on the crystal's structure and ground state.", "In our tests on five chlorides and bromides, the gap in r²SCAN with a U was up to 1.5 eV too narrow. We have tested no fluoride, whose gap may be several eV too narrow.", "r²SCAN+U can choose the wrong magnetic order, or give one to a crystal that really has none."], "structure": {"origin_choice": 2, "cell": {"a": 8.566, "c": 19.198}, "sites": [["Cs", "16f", 0.2581, 0, 0], ["Mn", "8e", 0, 0.25, 0.1231], ["Pd", "4a", 0, 0.75, 0.125], ["F", "8e", 0, 0.25, 0.0269], ["F", "8e", 0, 0.25, 0.2193], ["F", "16h", 0, 0.016, 0.8756], ["F", "16h", 0, 0.0368, 0.6269]], "relaxed_in": "r²SCAN+U (U = 1.7 eV on Mn)", "starting_structure": "a measured one from the Crystallography Open Database"}, "values": {"mean_charges_e": {"Cs": 0.93, "Mn": 2.01, "Pd": 1.12, "F": -0.74}, "mean_basin_volumes_Å3": {"Cs": 33.0, "Mn": 7.9, "Pd": 16.8, "F": 15.0}}, "ground_state": {"method": "r²SCAN+U", "program": "our DFT code", "energy_above_hull_meV_per_atom": 25, "magnetic_order": "antiferromagnetic"}, "notes_on_the_results": {"notes": ["The basins leave out 2% of the cell, where the density is under 0.001 electrons per bohr³."]}, "run_times": {"this_property": ["Our DFT code, r²SCAN+U single point with Bader charges (38 atoms, 75 k-points, spin-polarised): 2.6 min on 16 vCPUs (Intel Xeon)."]}}